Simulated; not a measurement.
{"formula": "Hf2Pd2GaSb", "space_group": "I-42d", "property": "spin–orbit splittings at the band edges", "method": {"name": "r²SCAN with spin–orbit coupling", "program": "dft", "known_error": "In our tests on 11 semiconductors with no atom heavier than tellurium, r²SCAN's split-off energies were typically 5% under the measured ones (in Carrier and Wei, arXiv:cond-mat/0403409), while its gaps are usually too narrow, and its spin splittings have had only one test against measurement (Sakano et al., arXiv:1205.3005)."}, "notes": ["The bands, and so the gap, were made self-consistent with spin–orbit coupling, with no atom moved.", "Coordinates of k are in the reciprocal axes of the conventional cell.", "The remaining notes are on the crystal's structure and ground state.", "In an intermetallic compound, boride, carbide or silicide of a transition metal, the gap in r²SCAN can be too wide as well as too narrow."], "structure": {"cell": {"a": 6.235, "c": 12.431}, "sites": [["Hf", "8c", 0, 0, 0.2435], ["Pd", "8d", 0.2469, 0.25, 0.125], ["Ga", "4a", 0, 0, 0], ["Sb", "4b", 0, 0, 0.5]], "relaxed_in": "r²SCAN", "starting_structure": "a calculated one from the Open Quantum Materials Database"}, "values": {"r²SCAN_gap_without_the_coupling_eV": 0.53, "r²SCAN_gap_with_the_coupling_eV": 0.52, "valence_top_at": "near k = (0.1, 0.1, 0.02)", "conduction_bottom_at": "Γ", "valence_spin_splitting_meV": 46, "conduction_spin_splitting_meV": 0, "conduction_spin_splitting_coefficient_α_eV_Å": "under 0.05"}, "ground_state": {"method": "r²SCAN", "program": "dft", "energy_above_hull_meV_per_atom": 0, "magnetic_order": "none"}, "notes_on_the_results": {"notes": ["Without the coupling, the valence edge at Γ has three levels within 2.8 meV. With it, the second pair of levels there lies 1.5 meV lower than the first, and the third 3.6 meV lower. The closest fit to one threefold level has a split-off energy of 1.8 meV. That doesn't count as a value, since unrelated levels can fit so small an energy by chance.", "Without the coupling, the conduction edge isn't a threefold level that lies clear of the other bands, so it gets no split-off energy.", "Spins at the valence edge: the band's two branches lie 46 meV apart. The edge lies 0.149 Å⁻¹ from Γ, where time reversal makes them meet, and 14 meV higher than the band there. At Γ the level is fourfold, or nearly, so no one linear coefficient describes it. In the directions that were tried, a step of 0.004 Å⁻¹ parts the two levels nearest the gap as an α of up to 0.16 eV Å would, which doesn't count.", "Spins at the conduction edge: the band's two branches lie within 1 meV of each other. Near Γ they have no splitting that is linear in k, or one with a coefficient under 0.05 eV Å. The fit gives about 0.044, which is too small to be resolved here."]}, "run_times": {"this_property": ["r²SCAN+SOC single point with band energies (12 atoms, 75 k-points, with a search for the band edges over many further k-points): 66 s on 16 vCPUs (AMD EPYC)."]}}